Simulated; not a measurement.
{"formula": "Rh2S3", "space_group": "Pbcn", "property": "the gap and the moments in a hybrid functional", "method": {"name": "a hybrid functional, starting from the crystal as relaxed in r²SCAN", "program": "dft", "settings": {"hybrid": "r2SCANh"}, "run_in": "r²SCANh", "as_run": ["The DFT code calculated the crystal as relaxed in r²SCAN, with no atom moved, in r²SCANh, which has 10% exact exchange at every range, with the rest of exchange and correlation from r²SCAN."], "in_general": "Bands and any moments are made self-consistent in the hybrid from the ground state's magnetic order, with atoms held and without spin–orbit coupling. The less a crystal screens, the more exact exchange it needs. In our tests against 125 nonmagnetic solids' measured gaps, HSE06 was mostly nearer where PBE0 gave under 5 eV, which averaged 0.5 too wide. PBE0 was nearer above. Beyond 6.5 eV both fell short. The DFT code gives the levels and the moments, and our own scripts find the band edges among them."}, "notes": ["The DFT code calculated the crystal as relaxed in r²SCAN, with no atom moved, in r²SCANh, which has 10% exact exchange at every range, with the rest of exchange and correlation from r²SCAN."], "values": {"band_gap_by_r²SCANh_in_eV": 1.04}, "structure": {"cell": {"a": 8.513, "b": 6.005, "c": 6.163}, "sites": [["Rh", "8d", 0.1064, 0.2487, 0.0327], ["S", "4c", 0, 0.548, 0.25], ["S", "8d", 0.1515, 0.1092, 0.3935]], "relaxed_in": "r²SCAN", "starting_structure": "a measured one from the Crystallography Open Database"}, "notes_on_the_results": {"notes": ["Band gap (r²SCANh): 1.04 eV, direct, at Γ. r²SCAN's own gap is 0.46 eV, and direct."]}, "run_times": {"this_calculation": ["r²SCANh single point (20 atoms, 64 k-points): 2.0 min on 16 vCPUs (AMD EPYC).", "r²SCANh single point with band energies (20 atoms, 64 k-points, bands at 1 k-point): 4.5 min on 16 vCPUs (Intel Xeon).", "Together these used 1.7 vCPU-hours."]}}